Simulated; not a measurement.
{"formula": "C18H18N4O8S2Zn", "space_group": "P-1", "property": "relaxed structure and formation energy", "method": {"name": "r²SCAN+rVV10", "program": "dft", "known_error": "On molecular and organic crystals with hydrogen in our tests, none with a Hubbard U, it put 14 formation energies 0.1 eV per atom below their measured enthalpies, and made volumes 5% too small, on average. Its competing phases and elements may have used any of our builds. Put on one zero, their energies agreed within 0.13 meV per atom in nine of ten, but about one magnetic run in fifty ended in another state."}, "notes": ["The hull is built from a list of measured and predicted phases of these elements, in the same method. Most of those were relaxed by a learned potential and then loosely by DFT, which in a few left the potential's cell as it was.", "The formation energy leaves out zero-point energy, which matters with so much hydrogen.", "The cohesive energy is relative to free atoms, and not to free molecules.", "An organic compound can lie far above the hull and still keep, since its bonds change only over high barriers.", "The groups are judged by their atoms' distances, and leave out bonds to metals.", "A label such as N1 counts that element's sites, in the structure's order.", "The formation energy is relative to N₂ molecules, H₂ molecules, hcp Zn, graphite, O₂ molecules and orthorhombic S₈.", "Our list of phases has no other structure of this formula, so none was compared.", "In a crystal of molecules, the gap in r²SCAN+rVV10 was typically 35 to 45% narrower than by G₀W₀ in our tests."], "values": {"formation_energy_eV_per_atom": -0.398, "energy_above_hull_meV_per_atom": 196, "cohesive_energy_eV_per_atom": 4.92, "band_gap_eV": 2.81, "gap_is_direct": false, "least_direct_gap_eV": 2.87, "density_g_per_cm3": 1.89, "volume_Å3_per_atom": 9.45, "magnetic_order": "none", "covalent_groups_of_non_metals_per_formula_unit": {"C9H5N2O2S": 2, "H2O": 4}, "dimensions_of_bonding": 0, "is_polar": false, "nearest_neighbours_Å": {"H–O": 0.98, "H–C": 1.08, "C–O": 1.25, "N–C": 1.31, "C–C": 1.38, "C–S": 1.69, "N–Zn": 2.11}, "neighbours": {"N1": "2 C at 1.34 Å (118° apart) and 1 Zn at 2.11 Å", "N2": "2 C at 1.31 and 1.36 Å (111° apart)", "H1, H5 and H9": "1 O at 0.98 to 0.99 Å, facing 1 O at 1.68 to 1.74 Å (O–H···O 162 to 176°)", "H2": "1 O at 0.98 Å, facing 1 O at 1.79 Å (O–H···O 157°)", "H3, H4, H6, H7 and H8": "1 C at 1.08 to 1.09 Å", "Zn": "2 N at 2.11 Å and 4 O (2 at 2.13 and 2 at 2.15 Å) [ZnN₂O₄ octahedron, angles 85 to 95°]", "C1": "1 N at 1.36 Å and 2 C at 1.38 and 1.49 Å", "C2": "3 C (2 at 1.40 and 1 at 1.46 Å)", "C3": "1 N at 1.31 Å, 1 C at 1.46 Å (N–C–C 123°) and 1 S at 1.74 Å", "C4 and C9": "1 H at 1.08 Å and 2 C at 1.38 to 1.40 Å (C–C–C 119 to 120°)", "C5 and C8": "1 H at 1.08 to 1.09 Å, 1 N at 1.34 Å and 1 C at 1.38 Å (N–C–C 122 to 123°)", "C6": "1 H at 1.08 Å, 1 C at 1.38 Å and 1 S at 1.69 Å (C–C–S 110°)", "C7": "2 O at 1.25 and 1.28 Å (125° apart) and 1 C at 1.49 Å", "O1 and O4": "1 C at 1.25 to 1.28 Å", "O2 and O3": "2 H at 0.98 to 0.99 Å (103 to 106° apart) and 1 Zn at 2.13 to 2.15 Å", "S": "2 C at 1.69 and 1.74 Å (90° apart)"}, "lowest_mixture_of_other_formulas": [{"formula": "(NH4)2CO3·H2O", "space_group": "Pnma", "share_of_atoms": 0.333, "formation_energy_eV_per_atom": -0.855, "structure_is_from": "OQMD"}, {"formula": "C", "share_of_atoms": 0.333}, {"formula": "(NH4)2SO4", "space_group": "Pna2_1", "share_of_atoms": 0.294, "formation_energy_eV_per_atom": -0.92, "structure_is_from": "the Materials Project"}, {"formula": "ZnS", "space_group": "F-43m", "share_of_atoms": 0.039, "formation_energy_eV_per_atom": -0.973, "structure_is_from": "the Materials Project"}], "energy_above_that_mixture_meV_per_atom": 196}, "structure": {"cell": {"a": 6.186, "b": 6.727, "c": 12.505, "alpha": 101.95, "beta": 95.27, "gamma": 106.49}, "sites": [["N", "2i", 0.0419, 0.9272, 0.832], ["N", "2i", 0.1102, 0.3091, 0.5876], ["H", "2i", 0.0818, 0.7089, 0.0845], ["H", "2i", 0.2188, 0.7037, 0.9878], ["H", "2i", 0.254, 0.6255, 0.2353], ["H", "2i", 0.2983, 0.2519, 0.4161], ["H", "2i", 0.2864, 0.3516, -0.0212], ["H", "2i", 0.3054, 0.1486, 0.2139], ["H", "2i", 0.3934, 0.9997, 0.8617], ["H", "2i", 0.4299, 0.9043, 0.6633], ["H", "2i", 0.3978, 0.3542, 0.0983], ["Zn", "1a", 0, 0, 0], ["C", "2i", 0.0565, 0.3605, 0.6907], ["C", "2i", 0.0667, 0.8179, 0.6064], ["C", "2i", 0.0717, 0.7537, 0.4883], ["C", "2i", 0.1421, 0.1945, 0.3569], ["C", "2i", 0.146, 0.1385, 0.2448], ["C", "2i", 0.1704, 0.661, 0.3056], ["C", "2i", 0.2351, 0.4436, 0.7915], ["C", "2i", 0.2438, 0.942, 0.7976], ["C", "2i", 0.2627, 0.8895, 0.6866], ["O", "2i", 0.1615, 0.4603, 0.8841], ["O", "2i", 0.1918, 0.8037, 0.0504], ["O", "2i", 0.3086, 0.2584, 0.0269], ["O", "2i", 0.4404, 0.495, 0.7807], ["S", "2i", 0.3211, 0.7459, 0.4355]], "relaxed_in": "r²SCAN+rVV10", "before_relaxation": {"source": "a measured one from the Crystallography Open Database", "space_group": "P-1", "cell": {"a": 6.302, "b": 6.962, "c": 12.71, "alpha": 103.22, "beta": 95.21, "gamma": 106.72}, "sites": [["N", "2i", 0.0395, 0.9265, 0.8314], ["N", "2i", 0.1096, 0.3083, 0.5888], ["H", "2i", 0.1207, 0.7323, 0.0841], ["H", "2i", 0.2203, 0.7268, 0.9937], ["H", "2i", 0.23, 0.6315, 0.2454], ["H", "2i", 0.2743, 0.2417, 0.4093], ["H", "2i", 0.2811, 0.3738, 0.0432], ["H", "2i", 0.285, 0.1486, 0.2246], ["H", "2i", 0.3638, 0.9921, 0.8489], ["H", "2i", 0.3953, 0.8991, 0.6655], ["H", "2i", 0.4123, 0.2643, 0.0734], ["Zn", "1a", 0, 0, 0], ["C", "2i", 0.0557, 0.3622, 0.6922], ["C", "2i", 0.0621, 0.8176, 0.605], ["C", "2i", 0.0677, 0.7517, 0.4865], ["C", "2i", 0.1418, 0.1958, 0.3589], ["C", "2i", 0.1469, 0.14, 0.2469], ["C", "2i", 0.1671, 0.6598, 0.3083], ["C", "2i", 0.2307, 0.4454, 0.794], ["C", "2i", 0.2336, 0.9423, 0.7967], ["C", "2i", 0.2548, 0.8882, 0.6855], ["O", "2i", 0.1594, 0.458, 0.8842], ["O", "2i", 0.1897, 0.8087, 0.0464], ["O", "2i", 0.3023, 0.2561, 0.0267], ["O", "2i", 0.4321, 0.4996, 0.7835], ["S", "2i", 0.3146, 0.7449, 0.4373]]}}, "measured": ["Measured at 298 K: a = 6.302 Å, b = 6.962 Å, c = 12.710 Å, α = 103.22°, β = 95.21° and γ = 106.72° (Zeitschrift für Kristallographie - New Crystal Structures 224, 151, 2009; COD 8102361). The relaxed volume is 6.0% smaller. In the measured cell, the relaxed fractional coordinates put every atom but H within 0.08 Å of its measured place, and every H within 0.81 Å. A measured place of H is often rough, above all where it was found with X-rays, which hardly see H and put it too near the atom that it is bonded to."], "notes_on_the_results": {"notes": ["DFT reaches this structure both by itself and after a learned potential has taken the relaxation's first steps. No distortion of lower symmetry was looked for, except any that an order of spins or orbitals brings, so the crystal may be unstable against one.", "Its volume ends 6% smaller than in the measured structure from which it began. The calculation leaves out thermal and zero-point expansion.", "The strongest bonds, judged by their lengths, form separate ZnC₁₈O₈N₄H₁₈S₂ groups, and the shortest contact between those is H–O at 1.68 Å. Between atoms other than H it is O–O at 2.67 Å.", "No moments survive from a start with parallel spins.", "The band gap is indirect, from Γ to a point near k = (0.13, −0.5, 0.08). The least direct gap lies at a point near k = (0.28, −0.04, 0.01). Here k is in the reciprocal axes of the conventional cell."]}, "run_times": {"relaxation_and_ground_state": ["The learned potential PET-MAD, first guess at the structure, which DFT may not use (51 atoms): 46 s on 4 vCPUs (AMD EPYC).", "r²SCAN+rVV10 single point, 2 runs (51 atoms, 24 k-points, spin-polarised): 15 to 16 s each on 16 vCPUs (AMD EPYC).", "r²SCAN+rVV10 relaxation, 3 runs (51 atoms): from 25 s (18 k-points, 10 steps) to 38 s (24 k-points, 13 steps) on 16 vCPUs (AMD EPYC), summing to 90 s.", "r²SCAN+rVV10 single point with band energies, 2 runs (51 atoms, 24 k-points): 16 s (bands at 60 k-points) and 18 s (bands at 91 k-points) on 16 vCPUs (AMD EPYC).", "Together these used 44 vCPU-minutes."]}}